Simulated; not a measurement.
{"formula": "NaNO3", "space_group": "R-3c", "property": "large polarons", "method": {"name": "r²SCAN, by Fröhlich's model and Feynman's solution of it, from the band masses, the Born charges and the vibrations at Γ", "program": "dft", "known_error": "In our tests on six simple semiconductors and halides, the electrons' coupling lay within 20% of the value that follows from measurements in five (listed by Devreese, arXiv:cond-mat/0004497) and was half of it in CuCl (whose measured phonon we took from memory), and holes, edges of d or f bands and compounds of Pb, Bi or Po weren't tested."}, "notes": ["Masses are in electron masses, at the polar phonons' energy from each band edge, and α is the Fröhlich coupling. The model leaves out short-range forces, which can trap a carrier whatever its α.", "Here k is in the reciprocal vectors of the cell that is given.", "The remaining notes are on the crystal's structure and ground state.", "The gap in r²SCAN is typically 20 to 30% too narrow, by our tests."], "caution": "Some of these results are doubtful; see the notes after them.", "values": {"electron_frohlich_coupling": 10.6, "electron_polaron_binding_meV": null, "electron_polaron_mass_m_e": null, "hole_frohlich_coupling": 22.3, "hole_polaron_binding_meV": null, "hole_polaron_mass_m_e": null, "mean_longitudinal_polar_phonon_meV": 33}, "structure": {"cell": {"a": 5.075, "c": 16.39}, "sites": [["Na", "6b", 0, 0, 0], ["N", "6a", 0, 0, 0.25], ["O", "18e", 0.2466, 0, 0.25]], "relaxed_in": "r²SCAN", "starting_structure": "a measured one from the Crystallography Open Database"}, "ground_state": {"method": "r²SCAN", "program": "dft", "energy_above_hull_meV_per_atom": 0, "magnetic_order": "none"}, "notes_on_the_results": {"notes": ["ε∞ is 2.21 and ε₀ is 5.31, and 1/ε∞ − 1/ε₀, as a mean over directions, is 0.268. The longitudinal polar modes that screen most lie between 11 and 182 meV. One mean stands for them only roughly.", "Electrons, at Γ: the conductivity mass is 2.5, and α uses ⟨√m⟩² = 2.7. Summed over the polar modes, α is 10.55, and with a mean phonon of 32 meV the length √(ħ/2mω) is 6.6 Å. The polaron is bound by 466 meV, and its mass is 460. By direction and band, the masses run from about 1.8 to 7.3 or more, so one mass stands for them only roughly. The polaron's binding and mass count as no value, since so strongly coupled a carrier may well trap itself and hop, which a large polaron's model doesn't describe.", "Holes, at a point near k = (0.33, 0.33, 0): the conductivity mass is 7.5, and α uses ⟨√m⟩² = 11, over 2 bands. Summed over the polar modes, α is 22.25, and with a mean phonon of 30 meV the length √(ħ/2mω) is 3.5 Å. The polaron is bound by 1650 meV, and its mass is 120000. With the band's anisotropy, the coupling is taken to add to the polaron's mass as α = 30.46 would in a round band. The bands' mixing, which is left out, would make the polaron heavier. By direction and band, the masses run from about 4.0 to 380 or more, so one mass stands for them only roughly. The polaron's binding and mass count as no value, since so strongly coupled a carrier may well trap itself and hop, which a large polaron's model doesn't describe."]}, "run_times": {"this_property": ["r²SCAN DFPT Γ-point phonons, permittivity and Born charges with their ground state (10 atoms, 108 k-points, further k-points of its own for the field's response): 12 s on 16 vCPUs (AMD EPYC).", "r²SCAN single point with band energies (10 atoms, 108 k-points, bands at 56 k-points): 8 s on 4 vCPUs (Intel Xeon).", "r²SCAN single point with band energies (10 atoms, 108 k-points, bands at 197 k-points): 7 s on 16 vCPUs (AMD EPYC).", "Together these used 5.6 vCPU-minutes."]}}